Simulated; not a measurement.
{"formula": "BaRhIrO6", "space_group": "P312", "property": "band gap", "method": {"name": "HSE06, without phonons or spin–orbit coupling, but for the values that name the coupling", "program": "dft"}, "notes": ["HSE06's band edges were sought on its k-mesh, at points where the ground state's bands lie at or near their edges, and where its own levels pointed to a narrower gap. So a place that symmetry doesn't fix is usually taken from those bands, and is only rough.", "The change that spin–orbit coupling makes to the gap is from HSE06 made self-consistent with it.", "Coordinates of k are in the reciprocal axes of the conventional cell."], "structure": {"cell": {"a": 5.274, "c": 5.566}, "sites": [["Ba", "1a", 0, 0, 0], ["Rh", "1d", "1/3", "2/3", 0.5], ["Ir", "1f", "2/3", "1/3", 0.5], ["O", "6l", 0.3977, 0.0048, 0.6935]], "relaxed_in": "r²SCAN", "starting_structure": "a calculated one from the Alexandria database"}, "values": {"band_gap_eV": 0.28, "gap_type": "indirect", "valence_top_at": "near k = (0.33, 0.33, 0.12)", "conduction_bottom_at": "near k = (0, 0, 0.31)", "least_direct_gap_eV": 0.63, "least_direct_gap_at": "near k = (0, 0, 0.31)", "band_gap_with_spin_orbit_eV": 0.0}, "ground_state": {"method": "r²SCAN", "program": "dft", "energy_above_hull_meV_per_atom": 36, "band_gap_eV": 0.0, "band_gap_with_spin_orbit_eV": 0.0, "magnetic_order": "none"}, "notes_on_the_results": {"notes": ["With the coupling, the valence and conduction bands overlap, by at least 0.32 eV.", "The remaining notes are on the crystal's structure and ground state.", "Spin–orbit coupling takes the ground state's density of states at the Fermi level from 0.31 to 0.42 per eV per atom."], "on_the_method": {"known_error": "In our tests on 13 compounds of Ru, Rh or Os without moments, to which it gave under 2.3 eV, HSE06's gap was always wider than the measured one, by 0.35 eV on average."}}, "run_times": {"this_property": ["HSE06 single point with band energies, 2 runs (9 atoms, 5×5×5 k-mesh): 33 s (bands at 5 k-points) and 38 s (bands at 9 k-points) on 16 vCPUs (AMD EPYC).", "HSE06 single point (9 atoms, 5×5×5 k-mesh): 33 s on 16 vCPUs (AMD EPYC).", "r²SCAN+SOC single point with band energies (9 atoms, 294 k-points, with a search for the band edges over many further k-points): 15 s on 16 vCPUs (AMD EPYC).", "HSE06+SOC single point with band energies (9 atoms, 5×5×5 k-mesh, bands at 3 k-points): 5.0 min on 16 vCPUs (AMD EPYC).", "Together these used 1.9 vCPU-hours."]}}